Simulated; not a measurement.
{"formula": "Pb2MgCl6", "space_group": "P4_2/mnm", "property": "relaxed structure and formation energy", "method": {"name": "r²SCAN+rVV10", "program": "dft"}, "notes": ["A learned potential took the relaxation's first steps, and DFT finished it. No distortion of lower symmetry was looked for, except any that an order of spins or orbitals brings, so the crystal may be unstable against one.", "The values with spin–orbit coupling rest on a further run, with no atom moved. All the others leave it out. In our tests on four compounds of Pb, formation energies lay 0.12 eV per atom below measured enthalpies on average without the coupling, and 0.03 below with it.", "The hull is built from a list of measured and predicted phases of these elements, in the same method. Most of those were relaxed by a learned potential and then loosely by DFT, which in a few left the potential's cell as it was.", "Without spin–orbit coupling, which lowers free atoms of Tl, Pb, Bi and Po, the cohesive energy is too high.", "A label such as Cl1 counts that element's sites, in the structure's order.", "The formation energy is relative to fcc Pb, hcp Mg and Cl₂ molecules.", "Our list of phases has no other structure of this formula, so none was compared.", "Without spin–orbit coupling, the gap in r²SCAN+rVV10 of a halide of Tl or Pb is typically about 10% too narrow.", "With spin–orbit coupling a gap in r²SCAN+rVV10 is usually too narrow, so it needn't be nearer the real one than the gap without."], "structure": {"cell": {"a": 6.446, "c": 12.471}, "sites": [["Pb", "4e", 0, 0, 0.3341], ["Mg", "2a", 0, 0, 0], ["Cl", "4f", 0.2777, 0.2777, 0], ["Cl", "8j", 0.3135, 0.3135, 0.3521]], "relaxed_in": "r²SCAN+rVV10", "before_relaxation": {"source": "a calculated one from the Alexandria database", "space_group": "P4_2/mnm", "cell": {"a": 6.545, "c": 12.606}, "sites": [["Pb", "4e", 0, 0, 0.334], ["Mg", "2a", 0, 0, 0], ["Cl", "4f", 0.2789, 0.2789, 0], ["Cl", "8j", 0.3146, 0.3146, 0.3519]]}}, "values": {"formation_energy_eV_per_atom": -1.643, "energy_above_hull_meV_per_atom": 76, "cohesive_energy_eV_per_atom": 3.41, "band_gap_eV": 4.03, "gap_is_direct": false, "least_direct_gap_eV": 4.06, "density_g_per_cm3": 4.18, "volume_Å3_per_atom": 28.78, "magnetic_order": "none", "formation_energy_with_spin_orbit_eV_per_atom": -1.572, "band_gap_with_spin_orbit_eV": 3.34, "least_direct_gap_with_spin_orbit_eV": 3.38, "dimensions_of_bonding": 3, "is_polar": false, "nearest_neighbours_Å": {"Mg–Cl": 2.51, "Pb–Cl": 2.87}, "neighbours": {"Pb": "6 Cl (2 at 2.87, 2 at 2.88 and 2 at 2.90 Å) [PbCl₆ octahedron, angles 72 to 99°]", "Mg": "6 Cl (4 at 2.51 and 2 at 2.53 Å) [MgCl₆ octahedron, angles 85 to 95°]", "Cl1": "1 Mg at 2.53 Å and 2 Pb at 2.90 Å", "Cl2": "1 Mg at 2.51 Å and 2 Pb at 2.87 and 2.88 Å"}, "lowest_mixture_of_other_formulas": [{"formula": "PbCl2", "space_group": "Pnma", "share_of_atoms": 0.667, "formation_energy_eV_per_atom": -1.464, "structure_is_from": "the Materials Project"}, {"formula": "MgCl2", "space_group": "R-3m", "share_of_atoms": 0.333, "formation_energy_eV_per_atom": -2.229, "structure_is_from": "the Materials Project"}], "energy_above_that_mixture_meV_per_atom": 76}, "notes_on_the_results": {"notes": ["Through its 6 Cl, Pb shares edges with 1 Pb and 1 Mg, and corners with 4 Pb (Pb–Cl–Pb 122°) and 4 Mg. Through its 6 Cl, Mg shares edges with 2 Pb, and corners with 8 Pb.", "No moments survive from a start with parallel spins.", "The band gap is indirect, from a point near k = (0.2, 0, 0) to a point near k = (0.27, 0.2, 0). At their nearest, the two edges' k-points lie 0.21 Å⁻¹ apart. The least direct gap lies at a point near k = (0.29, 0, 0). Here k is in the reciprocal axes of the conventional cell."], "on_the_method": {"known_error": "On compounds with a large volume per atom in our tests, it missed measured formation enthalpies by 0.06 eV per atom and volumes by 1.7% on average. Its competing phases and elements may have used any of our builds. Put on one zero, their energies agreed within 0.13 meV per atom in nine of ten, but about one magnetic run in fifty ended in another state."}}, "run_times": {"relaxation_and_ground_state": ["The learned potential PET-MAD, first guess at the structure, which DFT may not use (18 atoms): 9 s on 4 vCPUs (Intel Xeon).", "r²SCAN+rVV10 single point, 3 runs (18 atoms): from 10 s (18 k-points) to 39 s (72 k-points) on 4 vCPUs (Intel Xeon), summing to 83 s.", "r²SCAN+rVV10 relaxation (18 atoms, 16 k-points, 5 steps): 41 s on 4 vCPUs (Intel Xeon).", "r²SCAN+rVV10 single point with band energies, 3 runs (18 atoms, 16 k-points): from 9 s (bands at 31 k-points) to 12 s (bands at 14 k-points) on 16 vCPUs, summing to 30 s.", "r²SCAN+rVV10+SOC single point with band energies, 2 runs (18 atoms, 18 k-points): 19 s (bands at 14 k-points) and 22 s (with a search for the band edges over many further k-points) on 16 vCPUs (Intel Xeon).", "Together these used 28 vCPU-minutes."]}}